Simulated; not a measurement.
{"formula": "NbCo2Ru", "space_group": "P4/mmm", "property": "plasma frequency and Fermi velocity", "method": {"name": "r²SCAN", "program": "The DFT code and BoltzTraP2 26.3.1", "known_error": "In our tests on 28 metals, its plasma frequencies missed the measured ones by 13% in the median and were mostly too high, most of all in the magnets Fe and FeSn, at 1.7 and 2.6 times the measured."}, "notes": ["BoltzTraP2 interpolated the bands from 450 irreducible k-points. The sums over the Fermi surface are at 300 K, without spin–orbit coupling. The plasma frequency is Drude's, unscreened. All electrons are taken to have one mean free path λ, which isn't calculated. Correlations that make electrons heavier are left out.", "These are the figures of the magnetic order that is given, and can change much with that order.", "The remaining notes are on the crystal's structure and ground state.", "r²SCAN puts the magnetic metals Cr, Fe and Co too low in energy beside many of their compounds, so one that has been made can seem unstable, most of all where that element is among its competing phases.", "r²SCAN can give a metal moments that are too large, or that the real one lacks, and can choose the wrong order."], "structure": {"cell": {"a": 3.776, "c": 3.686}, "sites": [["Nb", "1a", 0, 0, 0], ["Co", "2e", 0, 0.5, 0.5], ["Ru", "1c", 0.5, 0.5, 0]], "relaxed_in": "r²SCAN", "starting_structure": "a calculated one from the Alexandria database"}, "values": {"plasma_frequency_eV": 5.33, "rms_fermi_velocity_1e5_m_per_s": 5.09, "resistivity_times_mean_free_path_1e-16_ohm_m2": 9.29, "lowest_plasma_frequency_eV": 4.65, "highest_plasma_frequency_eV": 5.63, "resistivity_times_mean_free_path_along_best_axis_1e-16_ohm_m2": 8.22, "resistivity_times_mean_free_path_along_worst_axis_1e-16_ohm_m2": 12.6}, "ground_state": {"method": "r²SCAN", "program": "dft", "energy_above_hull_meV_per_atom": 61, "magnetic_order": "antiferromagnetic"}, "notes_on_the_results": {"notes": ["The plasma frequency is 5.63 eV in the ab plane and 4.65 along c, with a root mean square of 5.33. On their own k-mesh, these sums have 0.55 states per eV and atom at the Fermi level.", "The resistivity times λ is 8.22 × 10⁻¹⁶ Ω m² in the ab plane and 12.6 along c, with a harmonic mean of 9.29."]}, "run_times": {"this_property": ["r²SCAN single point with band energies, 5 runs (8 atoms, 810 k-points, spin-polarised): from 11 s (bands at 84 k-points) to 22 s (bands at 320 k-points) on 16 vCPUs, summing to 84 s.", "BoltzTraP2, band interpolation and Boltzmann transport, 3 runs (8 atoms, 16 bands): from 8 s (84 irreducible k-points) to 12 s (450 irreducible k-points) on 4 vCPUs (AMD EPYC), summing to 28 s.", "Together these used 24 vCPU-minutes."]}}